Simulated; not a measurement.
{"formula": "NiCl2", "space_group": "R-3m", "property": "the electronic and static permittivities, Born charges and optical vibrations at Γ", "method": {"name": "the dielectric response, starting from the crystal as relaxed in r²SCAN", "program": "our DFT code", "run_in": "PBEsol+U", "as_run": ["Perturbation theory here doesn't take r²SCAN with spin, so the crystal was relaxed again in PBEsol+U, with a U of 6.2 eV on Ni. Its cell is then 3.6% larger, and its gap on the k-mesh is 2.91 eV."], "in_general": "Perturbation theory gives the electronic permittivity and Born charges, without dispersion corrections. Where it can't take the ground state's functional, the crystal is relaxed in another. Harmonic vibrations give the ions' part. Against measurements, r²SCAN's electronic permittivity was typically 5% off (HSE06's 2%), at worst 31% high or 66% low, and the top frequency 3%. Across 120 crystals, r²SCAN's static permittivity was typically 4% off below 20, and 21% above. Our DFT code gives the electrons' response and force constants. A repeat uses VASP. Our own scripts take slopes where VASP gives only forces or Berry phases, impose symmetry and sum rules, find the modes, and apply Gonze and Lee's formulas.", "caveats": ["In our tests on other crystals, without a U, PBEsol's electronic permittivity was typically 10% above measurement, and more at narrow gaps."]}, "notes": ["Our DFT code calculated the response to a field and the vibrations at Γ by perturbation theory in PBEsol+U, for the relaxed crystal, in its magnetic order."], "values": {"electronic_permittivity": 3.55, "static_permittivity": 5.1, "refractive_index": 1.884, "birefringence": 0.322, "lowest_optical_vibration_at_Γ_in_cm⁻¹": 167, "highest_vibration_at_Γ_without_the_longitudinal_shift_in_cm⁻¹": 286, "highest_vibration_at_Γ_with_the_longitudinal_shift_in_cm⁻¹": 298}, "structure": {"cell": {"a": 3.469, "c": 17.983}, "sites": [["Ni", "3a", 0, 0, 0], ["Cl", "6c", 0, 0, 0.2601]], "relaxed_in": "r²SCAN", "starting_structure": "a measured one from the Crystallography Open Database"}, "notes_on_the_results": {"notes": ["Perturbation theory here doesn't take r²SCAN with spin, so the crystal was relaxed again in PBEsol+U, with a U of 6.2 eV on Ni. Its cell is then 3.6% larger, and its gap on the k-mesh is 2.91 eV. In our tests on other crystals, without a U, PBEsol's electronic permittivity was typically 10% above measurement, and more at narrow gaps.", "Electronic permittivity ε∞, with the ions held: 3.94 in the plane of a and b and 2.77 along c, with a mean of 3.55. Well below the gap and above the vibrations, the mean gives a refractive index of 1.884, and the birefringence is 0.322, with the lower index for a field along c.", "Born charges in e, as means over directions: Ni +1.76 (principal values +0.90, +2.19 and +2.19), Cl −0.88 (principal values −1.10, −1.10 and −0.45).", "Static permittivity, with the ions free and the cell held: 6.18 in the plane of a and b and 3.00 along c, with a mean of 5.12. Of the 1.57 that the ions add to the mean, 1.49 comes from the vibration at 226 cm⁻¹ (kinetic energy 55% Ni and 45% Cl). The polar vibrations' mean frequency, weighted by what each adds and taken over inverse squares, is 228 cm⁻¹.", "Optical vibrations at Γ, without the longitudinal shift, in cm⁻¹: 167 (×2), 226* (×2), 255, 286*. Those marked * are infrared-active. The lowest one's kinetic energy is 100% Cl, and the highest one's 55% Ni and 45% Cl. With the field that a long polar wave brings, the highest frequency in any direction is 298 cm⁻¹."]}, "run_times": {"this_calculation": ["Our DFT code, PBEsol+U single point (6 atoms, 100 k-points, spin-polarised): 4 s on 4 vCPUs (AMD EPYC).", "Our DFT code, PBEsol+U relaxation, 2 runs (6 atoms, spin-polarised): 14 s (289 k-points, 2 steps) and 63 s (100 k-points, 10 steps) on 4 vCPUs (AMD EPYC).", "Our DFT code, PBEsol+U single point with band energies, 3 runs (6 atoms, 289 k-points, spin-polarised): from 12 s (bands at 60 k-points) to 19 s (bands at 57 k-points) on 4 vCPUs (AMD EPYC), summing to 48 s.", "Our DFT code, PBEsol+U DFPT Γ-point phonons, permittivity and Born charges with their ground state (6 atoms, 128 k-points, 128-point k-mesh for the field's response in a reduced basis, spin-polarised): 78 s on 16 vCPUs (AMD EPYC).", "Together these used 29 vCPU-minutes."]}}